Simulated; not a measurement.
{"formula": "HfSnS3", "space_group": "P2_1/m", "property": "refractive index and optical absorption", "method": {"name": "r²SCAN+rVV10 by independent particles, moved to HSE06's gap, without excitons, local fields, phonons or spin–orbit coupling", "program": "dft", "known_error": "In our tests on 54 crystals with direct gaps over 1.2 eV, it missed the refractive index measured below the gap by 3% on average, while Abbe numbers were about a quarter too high, and absorption near the edge was often only half the measured."}, "notes": ["Local fields would lower the index and the absorption most for light polarised perpendicular to its layers. In our tests on four layered semiconductors, that index less the one within the layers was 0.2 to 0.6 too high, so a large birefringence may be half the real one, and a small one many times too small or of the wrong sign.", "Coordinates of k are in the reciprocal axes of the conventional cell."], "caution": "Some of these results are doubtful; see the notes after them.", "values": {"refractive_index_at_long_wavelengths": 3.04, "electronic_permittivity": 9.22, "refractive_index_at_589_nm": 3.6, "refractive_index_at_589_nm_by_polarisation": {"along c": 2.93, "along b": 3.57, "perpendicular to the bc plane": 4.19}, "birefringence_at_long_wavelengths": 0.615, "birefringence_at_589_nm": 1.259, "abbe_number": null, "onset_of_direct_absorption_at_1_per_μm_eV": 1.53, "onset_above_band_gap_eV": 0.6, "onset_of_direct_absorption_at_10_per_μm_eV": 2.31, "direct_absorption_at_589_nm_per_μm": 3.5, "efficiency_of_an_ideal_solar_cell_0.5_μm_thick_by_direct_absorption_percent": 19.9}, "structure": {"cell": {"a": 7.239, "b": 3.683, "c": 8.962, "beta": 93.09}, "sites": [["Hf", "2e", 0.0635, 0.25, 0.1899], ["Sn", "2e", 0.4599, 0.25, 0.7999], ["S", "2e", 0.0878, 0.25, 0.6747], ["S", "2e", 0.3679, 0.25, 0.3433], ["S", "2e", 0.801, 0.25, 0.9792]], "relaxed_in": "r²SCAN+rVV10", "starting_structure": "a calculated one from the Alexandria database"}, "ground_state": {"method": "r²SCAN+rVV10", "program": "dft", "energy_above_hull_meV_per_atom": 92, "magnetic_order": "none"}, "notes_on_the_results": {"notes": ["Every transition is moved up by 0.35 eV, which makes the least direct gap 1.07 eV, as in HSE06. The band gap in HSE06 is 0.93 eV, and without phonons nothing is absorbed between the two.", "The transition across r²SCAN+rVV10's least direct gap, at the zone-boundary point k = (0.5, 0, 0), is forbidden or nearly so: its Kane energy 2|p|²/m is under 0.01 eV. The first transition at that point whose mean Kane energy is 1 eV or more lies 1.54 eV higher.", "Direct absorption that is under 1 per μm, but can still matter in a thick piece, begins at the least direct gap of 1.07 eV.", "Some polarisation reaches 1 per μm at 1.18 eV, and at 1.83 eV all of them do, a spread of 0.65 eV. The first polarisation lies at 3° from a and the last at 43° from c, 54° apart.", "Up to 8 eV, the mean ε₂, smoothed by 0.1 eV, has peaks of 9.2 at 2.7 eV and 10 at 4.9 eV.", "Light of 589 nm lies above the direct gap, so the index there is the real part of a complex one, which we haven't tested and which can change fast with the wavelength. The mean index rises by 0.5132 from 656 to 486 nm, for an Abbe number of 5.1, which doesn't count, since the crystal absorbs at or near those wavelengths.", "Sunlight (AM1.5G) offers 51.9 mA/cm² above the band gap of 0.93 eV, of which a film 500 nm thick on a mirror, with no reflection at its front, absorbs 34.4 by direct transitions. With only the radiative loss of a perfect absorber with that gap, a film's efficiency would be 19.9%.", "The onsets share the error of HSE06's gap. In our tests on 27 semiconductors to which it gave under 1 eV, HSE06 missed the measured gap by 0.2 eV on average.", "The remaining notes are on the crystal's structure and ground state.", "The crystal lies 92 meV per atom above another structure of this formula, a measured one (COD 2020347) in space group Pnma.", "At its size, the gap in r²SCAN+rVV10 is typically 20 to 40% too narrow, by our tests, and can be under half the real one."]}, "run_times": {"this_property": ["HSE06 single point with band energies (10 atoms, 72 k-points, bands at 5 k-points): 27 s on 16 vCPUs (AMD EPYC).", "r²SCAN+rVV10 single point with independent-particle optics (10 atoms, 140 k-points, 70-point k-mesh for the optics, 113 bands, k·p interpolation between the k-points): 49 s on 4 vCPUs (AMD EPYC).", "r²SCAN+rVV10 single point with independent-particle optics (10 atoms, 140 k-points, 1 k-point for the optics, 26 empty bands): 33 s on 4 vCPUs (AMD EPYC).", "Together these used 13 vCPU-minutes."]}}